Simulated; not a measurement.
{"formula": "Mg2Ni3P", "space_group": "P6_3/mmc", "property": "relaxed structure and formation energy", "method": {"name": "r²SCAN", "program": "dft", "known_error": "On alloys and other crystals with few anions or none in our tests, it missed measured formation enthalpies by 0.05 eV per atom and volumes by 1.5% on average. Its competing phases and elements may have used any of our builds. Put on one zero, their energies agreed within 0.13 meV per atom in nine of ten, but about one magnetic run in fifty ended in another state."}, "notes": ["A learned potential took the relaxation's first steps, and DFT finished it. No distortion of lower symmetry was looked for, except any that an order of spins or orbitals brings, so the crystal may be unstable against one.", "The hull is built from a list of measured and predicted phases of these elements, in the same method. Most of those were relaxed by a learned potential and then loosely by DFT, which in a few left the potential's cell as it was.", "In our tests the cohesive energies of 22 transition metals missed by 0.4 eV per atom on average, and a compound carries its elements' errors in proportion.", "The states at the Fermi level are averaged over about 0.1 eV.", "The formation energy is relative to hcp Mg, ferromagnetic fcc Ni and black P (measured enthalpies usually start from red P or else from white P, which lies higher)."], "structure": {"cell": {"a": 4.914, "c": 7.234}, "sites": [["Mg", "4f", "1/3", "2/3", 0.0615], ["Ni", "6h", 0.8327, 0.6654, 0.25], ["P", "2a", 0, 0, 0]], "relaxed_in": "r²SCAN", "before_relaxation": {"source": "a calculated one from the Open Quantum Materials Database", "space_group": "P6_3/mmc", "cell": {"a": 4.956, "c": 7.266}, "sites": [["Mg", "4f", "1/3", "2/3", 0.0613], ["Ni", "6h", 0.8325, 0.665, 0.25], ["P", "2a", 0, 0, 0]]}}, "values": {"formation_energy_eV_per_atom": -0.487, "energy_above_hull_meV_per_atom": 0, "cohesive_energy_eV_per_atom": 3.95, "band_gap_eV": 0.0, "states_at_fermi_level_per_eV_per_atom": 0.58, "unenhanced_sommerfeld_coefficient_mJ_per_K2_per_mol_of_atoms": 1.36, "density_g_per_cm3": 5.61, "volume_Å3_per_atom": 12.61, "magnetic_order": "none", "dimensions_of_bonding": 3, "is_polar": false, "nearest_neighbours_Å": {"Ni–P": 2.3, "Mg–Ni": 2.66}, "neighbours": {"Mg": "9 Ni (3 at 2.66 and 6 at 2.81 Å), 4 Mg (1 at 2.73 and 3 at 2.97 Å) and 3 P at 2.87 Å", "Ni": "2 P at 2.30 Å, 4 Ni (2 at 2.45 and 2 at 2.47 Å) and 6 Mg (2 at 2.66 and 4 at 2.81 Å)", "P": "6 Ni at 2.30 Å and 6 Mg at 2.87 Å [PNi₆Mg₆ icosahedron]"}, "lowest_mixture_of_other_formulas": [{"formula": "MgNi2P", "space_group": "Pnma", "share_of_atoms": 0.444, "formation_energy_eV_per_atom": -0.576, "structure_is_from": "the Materials Project"}, {"formula": "MgNi2", "space_group": "P6_3/mmc", "share_of_atoms": 0.417, "formation_energy_eV_per_atom": -0.167, "structure_is_from": "the Materials Project"}, {"formula": "Mg3P2", "space_group": "Ia-3", "share_of_atoms": 0.139, "formation_energy_eV_per_atom": -0.824, "structure_is_from": "the Materials Project"}], "energy_above_that_mixture_meV_per_atom": -47}, "notes_on_the_results": {"notes": ["Through its 3 P, Mg shares edges with 3 Mg, and corners with 9 Mg (Mg–P–Mg 118 to 180°). That count leaves out Ni.", "Another structure of this formula, one from the Materials Project in space group R-3m, lies 5 meV per atom above the crystal, which counts as a tie, and has nearly the same volume.", "No lower state came from starting with parallel or opposed spins. The relaxation ended with a net 0.25 μB in its cell of 12 atoms, which counts as only a trace, so the final run had no spin."]}, "run_times": {"relaxation_and_ground_state": ["The learned potential PET-OMat, first guess at the structure, which DFT may not use (12 atoms): 15 s on 4 vCPUs (AMD EPYC).", "r²SCAN single point, 10 runs (12 atoms): from 7 s (245 k-points, light settings) to 35 s (245 k-points, spin-polarised, light settings) on 4 vCPUs (AMD EPYC), summing to 2.5 min.", "r²SCAN single point, 2 runs (24 atoms, 120 k-points, spin-polarised, light settings): 7 to 15 s each on 16 vCPUs (AMD EPYC).", "r²SCAN relaxation (12 atoms, 320 k-points, spin-polarised, 6 steps): 22 s on 16 vCPUs (AMD EPYC).", "r²SCAN single point with band energies (12 atoms, 384 k-points, bands at 138 k-points): 9 s on 16 vCPUs (AMD EPYC).", "Together these used 25 vCPU-minutes."]}}